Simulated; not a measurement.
{"formula": "Hf3Se", "space_group": "Cmcm", "property": "Bader charges", "method": {"name": "r²SCAN, with Bader's analysis of the density", "program": "our DFT code", "known_error": "In our tests on over 100 crystals, our DFT code's and VASP's mean charges of an element differed by 0.01 e in the median, and by about 0.3 e at most, in perchlorates, where our DFT code's match a calculation with all the electrons."}, "notes": ["Sites are numbered by element in the order of the structure's list, and are given only where an element's atoms differ by 0.05 e or more.", "A Bader charge is not an oxidation state: in a salt it's usually smaller, and in an alloy it also counts how the atoms share the space.", "Our own script averages the atoms' charges, and gives any maximum of the density on a bond between two like atoms of a non-metal or metalloid to those atoms.", "Electrons between the atoms, as in an electride, count as an atom's unless the density has a maximum there.", "The values leave out spin–orbit coupling."], "values": {"mean_charges_e": {"Hf": 0.54, "Se": -1.62}, "charges_of_unlike_sites_e": {"Hf1": 0.83, "Hf2": 0.4}, "mean_basin_volumes_Å3": {"Hf": 19.3, "Se": 22.1}}, "structure": {"cell": {"a": 3.565, "b": 10.227, "c": 8.774}, "sites": [["Hf", "4c", 0, 0.0608, 0.25], ["Hf", "8f", 0, 0.3658, 0.0396], ["Se", "4c", 0, 0.7759, 0.25]], "relaxed_in": "r²SCAN", "starting_structure": "a calculated one from the Alexandria database"}, "ground_state": {"method": "r²SCAN", "program": "our DFT code", "energy_above_hull_meV_per_atom": 64, "magnetic_order": "none"}, "run_times": {"this_property": ["Our DFT code, r²SCAN single point with Bader charges (8 atoms, 576 k-points): 53 s on 4 vCPUs (AMD EPYC)."]}}